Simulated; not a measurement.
{"material": "MgRh on Si(110)", "family": "metallic compounds on silicon and germanium", "design": {"semiconductor": "Si", "face": "(110)", "contact": "MgRh"}, "name": "MgRh on Si(110)", "semiconductor": "Si", "semiconductor_face": "(110)", "contact": "MgRh", "contact_structure": "relaxed from COD 1539836", "contact_space_group": "Pm-3m", "spin": "none, so any magnetic order is left out", "terminating_element": null, "segregated_element": null, "method": "Periodic cells of alternating semiconductor and contact, each with two interfaces and its own orientation of the contact, which takes the strain. The learned potential PET-MAD chose each cell's endings and arrangement. Our DFT code then relaxed all but the semiconductor's middle in r²SCAN (PAW, 480 eV). A barrier joins r²SCAN's Fermi level to the bulk's HSE06 band edges through the electrostatic potential in that middle, with spin–orbit coupling in the valence edge. It and the interface energy are means of the cell's two interfaces. The interface energy is against the bulk semiconductor and the strained contact, whose strain energy is the learned potential's, at the chemical potentials given, which are in the middle of any range that is left free, and against the pure element for any added atoms. That with no reservoir has each cell at the potentials that favour it least, of those that the two crystals allow. A relaxation has settled once its forces are under 0.12 eV/Å and the next step promises under 0.03 eV, or once they are under 0.35 eV/Å and two steps have gained under 0.03 eV.", "check_against_measurements": {"summary": "This method failed its comparison with measurements on such contacts. Against published barriers of 12 compound contacts on Si and Ge, half of them sputtered nitrides and most with one reading, it was 0.30 eV off (root mean square). The difference between two contacts was 0.36 eV off, which is worse than the 0.26 eV of predicting none, and had the right sign in only 7 of 18 pairs that differ by 0.2 eV or more. Three of the nitrides, including the worst miss, had an amorphous layer at the interface, which the calculation lacks, but it fails without them too. SiGe and interface energies are unchecked. So these values are this method's, and aren't known to be a real contact's.", "properties": {}}, "notes": ["every interface is clean and at 0 K; the search lets the outer 3 to 4 Å of each crystal mix, which for a reactive metal can take up most or all of the contact, as that may be only 11 Å thick", "the search is short and can miss the lowest arrangement, and the barriers have no image lowering or band bending", "the k-mesh is shifted to leave out the zone's centre, so states at a band's very edge aren't sampled; a negative barrier means that the Fermi level lies in the band, and its size is rough", "VASP supplied the band edges' small steps from the k-mesh to the true extrema, and the spin–orbit shift"], "caution": "Some of these results are doubtful; see the notes after them.", "electron_barrier_eV": 0.6, "hole_barrier_eV": 0.52, "hse06_band_gap_eV": 1.12, "interface_energy_J_per_m2": -0.8, "interface_energy_with_no_reservoir_J_per_m2": -0.32, "values_are": "means over the cells", "cells_without_a_result": 0, "barrier_standard_error_eV": 0.07, "barrier_standard_error_is": "from the 0.14 eV by which such a contact's cells usually scatter", "chemical_potentials_against_the_elements_eV": {"Si": 0.0, "Mg": -0.47, "Rh": -0.47}, "cells": [{"contact_face": "(110)", "contact_strains_percent": [1.6, 1.6], "area_angstrom2": 41.8, "formula": "Mg19Rh25Si55", "electron_barrier_eV": 0.59, "hole_barrier_eV": 0.52, "interface_energy_J_per_m2": -0.81, "rough_electron_barriers_at_the_semiconductors_upper_and_lower_faces_from_the_field_in_its_middle_eV": [0.82, 0.37], "depth_of_the_deepest_atom_whose_bonding_differs_from_the_bulks_angstrom": 5.7, "k_mesh": [6, 4, 1], "largest_force_eV_per_angstrom": 0.119, "relaxation_settled": true, "thickest_mixed_layer_angstrom": 3.3, "contact_atoms": 44, "contact_atoms_over_3.6_angstrom_from_the_semiconductors": 22, "structure_from_the_learned_potential": {"lattice_angstrom": [[0.0, 5.44, 0.0], [-7.693, 0.0, 0.0], [-1.877, -2.795, 40.931]], "species": ["Mg", "Mg", "Rh", "Mg", "Rh", "Rh", "Si", "Mg", "Mg", "Rh", "Rh", "Rh", "Si", "Si", "Si", "Si", "Rh", "Rh", "Si", "Si", "Si", "Si", "Si", "Si", "Si", "Si", "Si", "Si", "Si", "Si", "Si", "Si", "Si", "Si", "Si", "Si", "Si", "Si", "Si", "Si", "Si", "Si", "Si", "Si", "Si", "Si", "Si", "Si", "Si", "Si", "Si", "Si", "Si", "Si", "Si", "Si", "Si", "Si", "Si", "Si", "Si", "Si", "Si", "Si", "Rh", "Si", "Rh", "Si", "Si", "Rh", "Mg", "Rh", "Rh", "Mg", "Si", "Rh", "Rh", "Rh", "Mg", "Mg", "Mg", "Mg", "Mg", "Mg", "Rh", "Rh", "Rh", "Mg", "Mg", "Mg", "Rh", "Rh", "Rh", "Mg", "Mg", "Mg", "Rh", "Rh", "Rh"], "cartesian_positions_angstrom": [[-0.945, 0.732, -14.828], [-6.055, 2.607, -14.697], [-6.089, 5.334, -14.724], [-3.517, 4.436, -14.68], [-0.964, 3.492, -14.728], [-3.503, 1.693, -14.675], [-2.146, 2.544, -13.011], [-4.867, 0.683, -12.587], [-7.342, 4.333, -12.64], [-7.567, 1.692, -12.54], [-2.185, 5.611, -12.234], [-4.201, 3.394, -12.094], [-2.802, 1.892, -10.637], [-6.106, 2.462, -10.942], [-0.091, 0.426, -10.568], [-3.493, 4.803, -10.425], [-5.954, 4.451, -9.733], [-0.656, 2.612, -9.679], [-4.861, 1.154, -9.431], [-2.116, 4.284, -8.669], [-1.192, 1.003, -8.138], [-7.448, 4.347, -7.988], [-5.346, 2.748, -7.764], [-3.337, 3.503, -6.919], [-5.814, 1.385, -5.841], [-2.09, 1.525, -5.929], [-3.863, 0.0, -5.716], [-0.024, -0.001, -5.863], [-3.846, 4.08, -3.846], [0.0, 4.08, -3.846], [-1.923, 2.72, -3.846], [-5.77, 2.72, -3.846], [-1.923, 1.36, -1.923], [-5.77, 1.36, -1.923], [0.0, 0.0, -1.923], [-3.846, 0.0, -1.923], [0.0, 4.08, 0.0], [-3.846, 4.08, 0.0], [-5.77, 2.72, 0.0], [-1.923, 2.72, 0.0], [-5.77, 1.36, 1.923], [-1.923, 1.36, 1.923], [-3.846, 0.0, 1.923], [0.0, 0.0, 1.923], [-3.846, 4.08, 3.846], [0.0, 4.08, 3.846], [-1.923, 2.72, 3.846], [-5.77, 2.72, 3.846], [-1.922, 1.361, 5.771], [-5.776, 1.357, 5.775], [-0.002, -0.001, 5.774], [-3.852, -0.003, 5.77], [-3.87, 4.052, 7.676], [-1.914, 2.733, 7.687], [-7.683, 4.095, 7.713], [-5.792, 2.696, 7.715], [-3.863, 0.019, 9.547], [-1.928, 1.308, 9.554], [-7.688, 5.411, 9.683], [-5.768, 1.401, 9.699], [-2.072, 2.551, 11.515], [-3.767, 4.319, 11.575], [-0.039, 3.998, 11.609], [-5.675, 2.83, 11.62], [-2.994, 0.495, 13.266], [-0.47, 5.417, 13.449], [-0.799, 2.359, 13.506], [-5.201, 1.49, 13.542], [-2.827, 3.559, 13.724], [-6.766, 0.816, 15.179], [-6.623, 3.512, 15.279], [-3.982, 2.438, 15.343], [-1.503, 4.481, 15.398], [-4.186, 5.196, 15.481], [-1.574, 1.558, 15.659], [-0.315, 2.534, 17.403], [-2.777, 0.743, 17.505], [-5.413, 4.301, 17.523], [-5.414, 1.603, 17.576], [-0.21, 5.254, 17.623], [-2.843, 3.463, 17.64], [-6.68, 3.421, 19.712], [-4.122, 5.235, 19.72], [-1.533, 1.638, 19.709], [-6.671, 0.712, 19.728], [-4.118, 2.506, 19.723], [-1.54, 4.354, 19.728], [-5.398, 1.607, 21.888], [-2.83, 3.43, 21.882], [-0.256, 5.255, 21.889], [-5.401, 4.327, 21.867], [-2.828, 0.709, 21.864], [-0.258, 2.534, 21.866], [-4.121, 5.233, 24.012], [-1.53, 1.627, 23.994], [-6.682, 3.428, 24.02], [-4.131, 2.506, 24.043], [-1.537, 4.356, 24.041], [-6.669, 0.708, 24.084]]}, "structure_relaxed_in_r2scan": {"lattice_angstrom": [[0.0, 5.44, 0.0], [-7.693, 0.0, 0.0], [-1.906, -2.797, 40.938]], "species": ["Mg", "Mg", "Rh", "Mg", "Rh", "Rh", "Si", "Mg", "Mg", "Rh", "Rh", "Rh", "Si", "Si", "Si", "Si", "Rh", "Rh", "Si", "Si", "Si", "Si", "Si", "Si", "Si", "Si", "Si", "Si", "Si", "Si", "Si", "Si", "Si", "Si", "Si", "Si", "Si", "Si", "Si", "Si", "Si", "Si", "Si", "Si", "Si", "Si", "Si", "Si", "Si", "Si", "Si", "Si", "Si", "Si", "Si", "Si", "Si", "Si", "Si", "Si", "Si", "Si", "Si", "Si", "Rh", "Si", "Rh", "Si", "Si", "Rh", "Mg", "Rh", "Rh", "Mg", "Si", "Rh", "Rh", "Rh", "Mg", "Mg", "Mg", "Mg", "Mg", "Mg", "Rh", "Rh", "Rh", "Mg", "Mg", "Mg", "Rh", "Rh", "Rh", "Mg", "Mg", "Mg", "Rh", "Rh", "Rh"], "cartesian_positions_angstrom": [[-0.921, 0.733, -14.827], [-6.024, 2.607, -14.719], [-6.06, 5.325, -14.737], [-3.485, 4.442, -14.684], [-0.932, 3.494, -14.712], [-3.472, 1.708, -14.656], [-2.104, 2.555, -12.991], [-4.835, 0.664, -12.609], [-7.295, 4.344, -12.629], [-7.506, 1.713, -12.558], [-2.132, 5.641, -12.191], [-4.201, 3.366, -12.102], [-2.834, 1.893, -10.594], [-6.071, 2.418, -10.907], [-0.088, 0.45, -10.588], [-3.503, 4.788, -10.426], [-5.982, 4.437, -9.729], [-0.624, 2.614, -9.655], [-4.889, 1.106, -9.389], [-2.137, 4.253, -8.664], [-1.23, 1.023, -8.127], [-7.45, 4.314, -7.972], [-5.402, 2.731, -7.754], [-3.39, 3.512, -6.919], [-5.844, 1.378, -5.826], [-2.149, 1.55, -5.937], [-3.895, 0.007, -5.715], [-0.045, -0.004, -5.871], [-3.846, 4.08, -3.846], [0.0, 4.08, -3.846], [-1.923, 2.72, -3.846], [-5.77, 2.72, -3.846], [-1.923, 1.36, -1.923], [-5.77, 1.36, -1.923], [0.0, 0.0, -1.923], [-3.846, 0.0, -1.923], [0.0, 4.08, 0.0], [-3.846, 4.08, 0.0], [-5.77, 2.72, 0.0], [-1.923, 2.72, 0.0], [-5.77, 1.36, 1.923], [-1.923, 1.36, 1.923], [-3.846, 0.0, 1.923], [0.0, 0.0, 1.923], [-3.846, 4.08, 3.846], [0.0, 4.08, 3.846], [-1.923, 2.72, 3.846], [-5.77, 2.72, 3.846], [-1.922, 1.364, 5.775], [-5.775, 1.357, 5.774], [-0.001, 0.002, 5.772], [-3.85, -0.003, 5.771], [-3.871, 4.056, 7.68], [-1.91, 2.739, 7.695], [-7.682, 4.106, 7.713], [-5.794, 2.703, 7.708], [-3.868, 0.032, 9.545], [-1.931, 1.319, 9.57], [-7.682, 5.425, 9.678], [-5.771, 1.416, 9.692], [-2.053, 2.585, 11.522], [-3.762, 4.331, 11.571], [-0.043, 4.011, 11.599], [-5.671, 2.836, 11.617], [-2.982, 0.476, 13.255], [-0.448, 5.411, 13.444], [-0.834, 2.337, 13.551], [-5.201, 1.482, 13.532], [-2.835, 3.566, 13.735], [-6.744, 0.803, 15.182], [-6.622, 3.5, 15.262], [-3.969, 2.419, 15.346], [-1.498, 4.48, 15.401], [-4.191, 5.176, 15.472], [-1.566, 1.537, 15.679], [-0.297, 2.529, 17.412], [-2.79, 0.75, 17.51], [-5.429, 4.294, 17.534], [-5.413, 1.595, 17.572], [-0.217, 5.251, 17.622], [-2.841, 3.469, 17.636], [-6.681, 3.414, 19.718], [-4.116, 5.233, 19.719], [-1.533, 1.638, 19.71], [-6.668, 0.704, 19.736], [-4.118, 2.508, 19.729], [-1.535, 4.354, 19.743], [-5.395, 1.603, 21.885], [-2.832, 3.425, 21.886], [-0.252, 5.257, 21.894], [-5.4, 4.324, 21.87], [-2.825, 0.705, 21.863], [-0.254, 2.533, 21.872], [-4.117, 5.226, 24.024], [-1.54, 1.622, 24.001], [-6.672, 3.44, 24.032], [-4.137, 2.495, 24.04], [-1.533, 4.353, 24.036], [-6.663, 0.726, 24.081]]}}, {"contact_face": "(111)", "contact_strains_percent": [1.6, -0.4], "area_angstrom2": 83.7, "formula": "Mg34Rh43Si106", "electron_barrier_eV": 0.54, "hole_barrier_eV": 0.58, "interface_energy_J_per_m2": -0.79, "depth_of_the_deepest_atom_whose_bonding_differs_from_the_bulks_angstrom": 4.0, "k_mesh": [4, 4, 1], "largest_force_eV_per_angstrom": 0.054, "relaxation_settled": true, "thickest_mixed_layer_angstrom": 2.9, "contact_atoms": 77, "contact_atoms_over_3.6_angstrom_from_the_semiconductors": 41, "structure_from_the_learned_potential": {"lattice_angstrom": [[-7.693, 0.0, 0.0], [-3.846, -10.879, 0.0], [-3.088, -2.093, 38.14]], "species": ["Mg", "Mg", "Mg", "Mg", "Mg", "Rh", "Rh", "Rh", "Rh", "Rh", "Si", "Mg", "Mg", "Mg", "Mg", "Rh", "Rh", "Rh", "Rh", "Si", "Si", "Si", "Si", "Si", "Rh", "Rh", "Si", "Si", "Si", "Si", "Si", "Si", "Si", "Si", "Si", "Si", "Si", "Si", "Si", "Si", "Si", "Si", "Si", "Si", "Si", "Si", "Si", "Si", "Si", "Si", "Si", "Si", "Si", "Si", "Si", "Si", "Si", "Si", "Si", "Si", "Si", "Si", "Si", "Si", "Si", "Si", "Si", "Si", "Si", "Si", "Si", "Si", "Si", "Si", "Si", "Si", "Si", "Si", "Si", "Si", "Si", "Si", "Si", "Si", "Si", "Si", "Si", "Si", "Si", "Si", "Si", "Si", "Si", "Si", "Si", "Si", "Si", "Si", "Si", "Si", "Si", "Si", "Si", "Si", "Si", "Si", "Si", "Si", "Si", "Si", "Si", "Si", "Si", "Si", "Si", "Si", "Si", "Rh", "Si", "Si", "Si", "Rh", "Si", "Si", "Si", "Si", "Si", "Si", "Rh", "Rh", "Rh", "Rh", "Rh", "Mg", "Mg", "Mg", "Mg", "Mg", "Rh", "Rh", "Rh", "Rh", "Rh", "Mg", "Mg", "Mg", "Mg", "Mg", "Rh", "Rh", "Rh", "Rh", "Rh", "Mg", "Mg", "Mg", "Mg", "Mg", "Rh", "Rh", "Rh", "Rh", "Rh", "Mg", "Mg", "Mg", "Mg", "Mg", "Rh", "Rh", "Rh", "Rh", "Rh", "Mg", "Mg", "Mg", "Mg", "Mg", "Rh", "Rh", "Rh", "Rh", "Rh"], "cartesian_positions_angstrom": [[-1.136, -2.676, -16.63], [-4.884, -0.452, -16.589], [-4.946, -9.176, -16.563], [-4.936, -4.835, -16.521], [-8.759, -7.018, -16.521], [-6.324, -2.447, -15.635], [-6.189, -7.063, -15.585], [-2.371, -4.832, -15.586], [-2.255, -0.534, -15.539], [-10.115, -9.273, -15.514], [-7.533, -0.433, -15.258], [-7.46, -4.745, -15.004], [-3.728, -2.7, -14.772], [-7.457, -9.215, -14.677], [-3.619, -7.047, -14.642], [-8.592, -6.948, -13.655], [-5.232, -0.529, -13.615], [-4.808, -9.664, -13.579], [-1.091, -2.48, -13.564], [-6.071, -6.47, -13.414], [-1.922, -4.855, -13.351], [-6.402, -2.603, -13.366], [-2.591, -0.559, -13.254], [-10.083, -9.306, -13.23], [-4.261, -4.863, -12.932], [-7.272, -4.664, -12.423], [-7.605, -0.555, -12.336], [-2.62, -3.068, -11.784], [-5.468, -8.332, -11.667], [-4.22, -1.182, -11.568], [-9.657, -7.88, -11.475], [-7.477, -6.972, -11.461], [-5.237, -3.367, -11.429], [-3.918, -6.574, -11.359], [-7.633, -0.028, -9.878], [-5.716, -9.566, -9.675], [-7.694, -5.396, -9.684], [-9.636, -9.429, -9.653], [-7.733, -10.805, -9.629], [-1.986, -4.061, -9.675], [-3.832, -5.482, -9.338], [-5.731, -4.164, -9.342], [-7.678, -1.313, -7.832], [-5.774, -8.192, -7.728], [-7.701, -6.802, -7.733], [-3.836, -1.318, -7.715], [-1.906, -2.681, -7.763], [-9.602, -8.192, -7.654], [-5.768, -2.647, -7.61], [-3.83, -6.886, -7.535], [-9.603, -9.551, -5.751], [-5.773, -9.516, -5.779], [-5.778, -4.073, -5.745], [-1.91, -4.051, -5.806], [-7.696, -5.445, -5.79], [-3.842, -5.415, -5.727], [-3.83, -0.006, -5.762], [-0.007, -0.006, -5.822], [-7.693, -6.8, -3.846], [-3.846, -6.8, -3.846], [-3.846, -1.36, -3.846], [-7.693, -1.36, -3.846], [-5.77, -2.72, -3.846], [-1.923, -2.72, -3.846], [-5.77, -8.159, -3.846], [-9.616, -8.159, -3.846], [-5.77, -4.08, -1.923], [-1.923, -4.08, -1.923], [-5.77, -9.519, -1.923], [-9.616, -9.519, -1.923], [-3.846, 0.0, -1.923], [0.0, 0.0, -1.923], [-3.846, -5.44, -1.923], [-7.693, -5.44, -1.923], [-3.846, -1.36, 0.0], [-7.693, -1.36, 0.0], [-3.846, -6.8, 0.0], [-7.693, -6.8, 0.0], [-5.77, -8.159, 0.0], [-9.616, -8.159, 0.0], [-1.923, -2.72, 0.0], [-5.77, -2.72, 0.0], [-5.77, -9.519, 1.923], [-9.616, -9.519, 1.923], [-1.923, -4.08, 1.923], [-5.77, -4.08, 1.923], [-3.846, -5.44, 1.923], [-7.693, -5.44, 1.923], [0.0, 0.0, 1.923], [-3.846, 0.0, 1.923], [-3.846, -6.8, 3.846], [-7.693, -6.8, 3.846], [-7.693, -1.36, 3.846], [-3.846, -1.36, 3.846], [-1.923, -2.72, 3.846], [-5.77, -2.72, 3.846], [-9.616, -8.159, 3.846], [-5.77, -8.159, 3.846], [-1.963, -4.098, 5.799], [-5.716, -4.136, 5.741], [-9.613, -9.499, 5.764], [-5.776, -9.533, 5.703], [0.018, 0.02, 5.736], [-3.861, 0.018, 5.742], [-7.704, -5.442, 5.8], [-3.839, -5.54, 5.897], [-5.803, -8.25, 7.65], [-7.656, -1.458, 7.558], [-9.633, -8.169, 7.735], [-7.697, -6.822, 7.722], [-2.013, -2.644, 7.653], [-5.71, -2.861, 7.676], [-3.894, -6.894, 7.919], [-3.778, -1.047, 7.841], [-6.204, -10.286, 8.895], [-9.82, -9.625, 9.559], [-0.216, -0.134, 9.559], [-5.704, -1.135, 9.288], [-7.613, -5.347, 9.589], [-1.464, -3.583, 9.687], [-5.681, -3.943, 9.792], [-2.981, -7.14, 10.129], [-6.902, -8.874, 10.562], [-4.054, -5.162, 11.022], [-7.864, -2.206, 11.072], [-4.315, -0.497, 11.15], [-4.017, -8.951, 11.244], [-8.136, -6.916, 11.361], [-5.598, -7.12, 11.607], [-9.094, -9.049, 11.695], [-9.402, -4.932, 11.543], [-1.805, -0.018, 11.332], [-5.56, -2.555, 11.677], [-2.859, -2.576, 12.464], [-6.744, -4.752, 12.628], [-6.731, -0.345, 12.727], [-2.889, -6.964, 12.846], [-6.708, -9.097, 13.087], [-4.192, -4.742, 13.336], [-8.06, -2.569, 13.371], [-4.165, -0.436, 13.456], [-4.13, -9.123, 13.547], [-8.003, -6.875, 13.626], [-9.337, -4.719, 14.422], [-5.419, -6.892, 14.489], [-1.598, -0.42, 14.447], [-5.479, -2.589, 14.427], [-9.263, -9.117, 14.549], [-2.909, -2.566, 15.207], [-6.735, -0.408, 15.342], [-6.695, -9.095, 15.525], [-2.865, -6.923, 15.382], [-6.756, -4.74, 15.303], [-8.002, -6.908, 16.328], [-4.184, -4.734, 16.193], [-8.042, -2.568, 16.204], [-4.17, -0.418, 16.246], [-4.127, -9.101, 16.305], [-9.308, -4.739, 17.089], [-5.478, -2.574, 17.098], [-1.6, -0.384, 17.124], [-9.265, -9.11, 17.173], [-5.439, -6.917, 17.146], [-6.712, -9.099, 18.138], [-2.878, -6.914, 18.014], [-6.745, -4.74, 18.013], [-2.904, -2.565, 17.896], [-6.734, -0.401, 18.039], [-8.014, -6.92, 18.96], [-4.171, -4.722, 18.876], [-8.056, -2.566, 18.89], [-4.165, -0.416, 18.92], [-4.136, -9.088, 18.959], [-1.59, -0.364, 19.793], [-9.271, -9.113, 19.809], [-5.457, -6.917, 19.792], [-9.305, -4.74, 19.742], [-5.496, -2.576, 19.766], [-6.719, -9.102, 20.821], [-2.875, -6.912, 20.645], [-6.77, -4.751, 20.737], [-2.909, -2.54, 20.594], [-6.731, -0.403, 20.759]]}, "structure_relaxed_in_r2scan": {"lattice_angstrom": [[-7.693, 0.0, 0.0], [-3.846, -10.879, 0.0], [-3.101, -2.036, 38.124]], "species": ["Mg", "Mg", "Mg", "Mg", "Mg", "Rh", "Rh", "Rh", "Rh", "Rh", "Si", "Mg", "Mg", "Mg", "Mg", "Rh", "Rh", "Rh", "Rh", "Si", "Si", "Si", "Si", "Si", "Rh", "Rh", "Si", "Si", "Si", "Si", "Si", "Si", "Si", "Si", "Si", "Si", "Si", "Si", "Si", "Si", "Si", "Si", "Si", "Si", "Si", "Si", "Si", "Si", "Si", "Si", "Si", "Si", "Si", "Si", "Si", "Si", "Si", "Si", "Si", "Si", "Si", "Si", "Si", "Si", "Si", "Si", "Si", "Si", "Si", "Si", "Si", "Si", "Si", "Si", "Si", "Si", "Si", "Si", "Si", "Si", "Si", "Si", "Si", "Si", "Si", "Si", "Si", "Si", "Si", "Si", "Si", "Si", "Si", "Si", "Si", "Si", "Si", "Si", "Si", "Si", "Si", "Si", "Si", "Si", "Si", "Si", "Si", "Si", "Si", "Si", "Si", "Si", "Si", "Si", "Si", "Si", "Si", "Rh", "Si", "Si", "Si", "Rh", "Si", "Si", "Si", "Si", "Si", "Si", "Rh", "Rh", "Rh", "Rh", "Rh", "Mg", "Mg", "Mg", "Mg", "Mg", "Rh", "Rh", "Rh", "Rh", "Rh", "Mg", "Mg", "Mg", "Mg", "Mg", "Rh", "Rh", "Rh", "Rh", "Rh", "Mg", "Mg", "Mg", "Mg", "Mg", "Rh", "Rh", "Rh", "Rh", "Rh", "Mg", "Mg", "Mg", "Mg", "Mg", "Rh", "Rh", "Rh", "Rh", "Rh", "Mg", "Mg", "Mg", "Mg", "Mg", "Rh", "Rh", "Rh", "Rh", "Rh"], "cartesian_positions_angstrom": [[-1.145, -2.731, -16.611], [-4.894, -0.51, -16.559], [-4.944, -9.228, -16.54], [-4.959, -4.883, -16.488], [-8.787, -7.08, -16.51], [-6.346, -2.526, -15.645], [-6.218, -7.138, -15.552], [-2.38, -4.878, -15.57], [-2.249, -0.576, -15.52], [-10.122, -9.307, -15.511], [-7.544, -0.492, -15.26], [-7.49, -4.834, -15.001], [-3.72, -2.709, -14.771], [-7.487, -9.325, -14.662], [-3.637, -7.074, -14.662], [-8.636, -7.071, -13.65], [-5.516, -0.59, -13.627], [-4.81, -9.664, -13.577], [-1.024, -2.524, -13.589], [-6.03, -6.517, -13.403], [-1.9, -4.94, -13.337], [-6.287, -2.88, -13.406], [-2.482, -0.63, -13.217], [-10.085, -9.255, -13.224], [-4.233, -4.84, -12.933], [-7.3, -4.784, -12.403], [-7.612, -0.598, -12.351], [-2.585, -3.097, -11.825], [-5.424, -8.354, -11.642], [-4.235, -1.064, -11.668], [-9.658, -7.886, -11.419], [-7.468, -7.02, -11.442], [-5.104, -3.292, -11.423], [-3.901, -6.562, -11.343], [-7.651, -0.079, -9.876], [-5.706, -9.572, -9.658], [-7.679, -5.364, -9.713], [-9.664, -9.466, -9.64], [-7.73, -10.796, -9.655], [-1.97, -4.028, -9.668], [-3.826, -5.443, -9.339], [-5.724, -4.107, -9.363], [-7.686, -1.312, -7.808], [-5.776, -8.175, -7.733], [-7.696, -6.772, -7.761], [-3.838, -1.309, -7.729], [-1.911, -2.674, -7.747], [-9.599, -8.172, -7.674], [-5.769, -2.635, -7.6], [-3.832, -6.868, -7.547], [-9.598, -9.535, -5.762], [-5.774, -9.505, -5.783], [-5.779, -4.072, -5.747], [-1.913, -4.051, -5.803], [-7.696, -5.445, -5.795], [-3.842, -5.413, -5.726], [-3.828, -0.0, -5.77], [-0.003, 0.009, -5.819], [-7.693, -6.8, -3.846], [-3.846, -6.8, -3.846], [-3.846, -1.36, -3.846], [-7.693, -1.36, -3.846], [-5.77, -2.72, -3.846], [-1.923, -2.72, -3.846], [-5.77, -8.159, -3.846], [-9.616, -8.159, -3.846], [-5.77, -4.08, -1.923], [-1.923, -4.08, -1.923], [-5.77, -9.519, -1.923], [-9.616, -9.519, -1.923], [-3.846, 0.0, -1.923], [0.0, 0.0, -1.923], [-3.846, -5.44, -1.923], [-7.693, -5.44, -1.923], [-3.846, -1.36, 0.0], [-7.693, -1.36, 0.0], [-3.846, -6.8, 0.0], [-7.693, -6.8, 0.0], [-5.77, -8.159, 0.0], [-9.616, -8.159, 0.0], [-1.923, -2.72, 0.0], [-5.77, -2.72, 0.0], [-5.77, -9.519, 1.923], [-9.616, -9.519, 1.923], [-1.923, -4.08, 1.923], [-5.77, -4.08, 1.923], [-3.846, -5.44, 1.923], [-7.693, -5.44, 1.923], [0.0, 0.0, 1.923], [-3.846, 0.0, 1.923], [-3.846, -6.8, 3.846], [-7.693, -6.8, 3.846], [-7.693, -1.36, 3.846], [-3.846, -1.36, 3.846], [-1.923, -2.72, 3.846], [-5.77, -2.72, 3.846], [-9.616, -8.159, 3.846], [-5.77, -8.159, 3.846], [-1.961, -4.11, 5.792], [-5.696, -4.132, 5.736], [-9.609, -9.495, 5.764], [-5.766, -9.529, 5.713], [0.023, 0.006, 5.759], [-3.852, 0.022, 5.737], [-7.68, -5.437, 5.798], [-3.832, -5.553, 5.899], [-5.76, -8.266, 7.686], [-7.655, -1.495, 7.565], [-9.571, -8.159, 7.733], [-7.641, -6.806, 7.726], [-2.032, -2.647, 7.64], [-5.688, -2.86, 7.683], [-3.852, -6.914, 7.935], [-3.766, -1.034, 7.823], [-6.202, -10.328, 8.914], [-9.809, -9.646, 9.555], [-0.194, -0.181, 9.565], [-5.673, -1.153, 9.287], [-7.585, -5.274, 9.559], [-1.476, -3.584, 9.661], [-5.626, -3.915, 9.828], [-2.896, -7.185, 10.119], [-6.892, -8.887, 10.568], [-4.015, -5.212, 10.959], [-7.903, -2.264, 11.109], [-4.294, -0.5, 11.16], [-4.015, -8.957, 11.224], [-8.128, -6.894, 11.336], [-5.581, -7.146, 11.601], [-9.053, -9.063, 11.689], [-9.382, -4.914, 11.548], [-1.774, -0.028, 11.349], [-5.599, -2.485, 11.687], [-2.867, -2.578, 12.47], [-6.748, -4.74, 12.615], [-6.756, -0.335, 12.717], [-2.877, -6.967, 12.824], [-6.698, -9.099, 13.1], [-4.204, -4.749, 13.279], [-8.081, -2.573, 13.4], [-4.177, -0.436, 13.457], [-4.129, -9.112, 13.529], [-8.001, -6.884, 13.603], [-9.352, -4.728, 14.398], [-5.418, -6.886, 14.465], [-1.602, -0.417, 14.448], [-5.482, -2.595, 14.421], [-9.266, -9.117, 14.537], [-2.917, -2.571, 15.197], [-6.738, -0.414, 15.335], [-6.701, -9.089, 15.541], [-2.869, -6.925, 15.377], [-6.779, -4.741, 15.289], [-8.011, -6.903, 16.318], [-4.199, -4.731, 16.181], [-8.049, -2.569, 16.214], [-4.177, -0.417, 16.242], [-4.127, -9.103, 16.291], [-9.323, -4.739, 17.078], [-5.492, -2.565, 17.095], [-1.61, -0.382, 17.12], [-9.273, -9.105, 17.173], [-5.445, -6.922, 17.13], [-6.727, -9.098, 18.138], [-2.895, -6.91, 18.005], [-6.755, -4.741, 17.998], [-2.917, -2.564, 17.892], [-6.75, -0.399, 18.039], [-8.024, -6.918, 18.966], [-4.187, -4.718, 18.88], [-8.07, -2.572, 18.899], [-4.188, -0.413, 18.922], [-4.154, -9.09, 18.954], [-1.609, -0.363, 19.799], [-9.294, -9.111, 19.809], [-5.47, -6.919, 19.784], [-9.323, -4.745, 19.743], [-5.513, -2.576, 19.779], [-6.752, -9.087, 20.803], [-2.892, -6.925, 20.632], [-6.788, -4.76, 20.719], [-2.92, -2.541, 20.586], [-6.746, -0.401, 20.75]]}}, {"contact_face": "(100)", "contact_strains_percent": [1.6, -4.2], "area_angstrom2": 83.7, "formula": "Mg36Rh48Si101", "electron_barrier_eV": 0.65, "hole_barrier_eV": 0.47, "interface_energy_J_per_m2": -0.9, "rough_electron_barriers_at_the_semiconductors_upper_and_lower_faces_from_the_field_in_its_middle_eV": [0.57, 0.73], "depth_of_the_deepest_atom_whose_bonding_differs_from_the_bulks_angstrom": 3.8, "k_mesh": [4, 4, 1], "largest_force_eV_per_angstrom": 0.113, "relaxation_settled": true, "thickest_mixed_layer_angstrom": 2.0, "contact_atoms": 84, "contact_atoms_over_3.6_angstrom_from_the_semiconductors": 45, "structure_from_the_learned_potential": {"lattice_angstrom": [[7.693, 5.44, 0.0], [-7.693, 5.44, 0.0], [4.575, 0.474, 37.509]], "species": ["Rh", "Rh", "Rh", "Rh", "Rh", "Rh", "Rh", "Rh", "Rh", "Mg", "Mg", "Mg", "Mg", "Mg", "Mg", "Mg", "Mg", "Mg", "Rh", "Rh", "Rh", "Rh", "Rh", "Rh", "Rh", "Rh", "Rh", "Si", "Si", "Si", "Si", "Si", "Si", "Si", "Si", "Si", "Si", "Rh", "Rh", "Si", "Si", "Si", "Si", "Si", "Si", "Si", "Si", "Si", "Si", "Si", "Si", "Si", "Si", "Si", "Si", "Si", "Si", "Si", "Si", "Si", "Si", "Si", "Si", "Si", "Si", "Si", "Si", "Si", "Si", "Si", "Si", "Si", "Si", "Si", "Si", "Si", "Si", "Si", "Si", "Si", "Si", "Si", "Si", "Si", "Si", "Si", "Si", "Si", "Si", "Si", "Si", "Si", "Si", "Si", "Si", "Si", "Si", "Si", "Si", "Si", "Si", "Si", "Si", "Si", "Si", "Si", "Si", "Si", "Si", "Si", "Si", "Si", "Si", "Si", "Si", "Si", "Si", "Si", "Si", "Si", "Si", "Rh", "Si", "Si", "Si", "Si", "Si", "Si", "Si", "Si", "Si", "Rh", "Rh", "Rh", "Rh", "Rh", "Rh", "Rh", "Rh", "Rh", "Mg", "Mg", "Mg", "Mg", "Mg", "Mg", "Mg", "Mg", "Mg", "Rh", "Rh", "Rh", "Rh", "Rh", "Rh", "Rh", "Rh", "Rh", "Mg", "Mg", "Mg", "Mg", "Mg", "Mg", "Mg", "Mg", "Mg", "Rh", "Rh", "Rh", "Rh", "Rh", "Rh", "Rh", "Rh", "Rh", "Mg", "Mg", "Mg", "Mg", "Mg", "Mg", "Mg", "Mg", "Mg"], "cartesian_positions_angstrom": [[-2.101, 5.048, -14.95], [2.153, 5.66, -14.928], [-2.915, 9.233, -14.935], [0.462, 3.244, -14.913], [6.476, 6.254, -14.894], [1.371, 9.891, -14.918], [-4.615, 6.838, -14.947], [3.88, 8.08, -14.931], [-0.381, 7.457, -14.941], [-6.728, 6.581, -13.43], [1.754, 7.785, -13.412], [-4.178, 4.746, -13.352], [-1.714, 2.962, -13.419], [-0.762, 9.545, -13.437], [-0.008, 5.379, -13.406], [4.298, 5.929, -13.488], [-2.5, 7.107, -13.37], [2.634, 3.534, -13.468], [3.895, 8.008, -11.51], [1.47, 9.951, -11.554], [-0.34, 7.488, -11.461], [0.335, 3.313, -11.643], [6.441, 6.243, -11.762], [-2.099, 5.024, -11.347], [-2.761, 9.089, -11.571], [1.976, 5.744, -11.595], [-4.408, 6.737, -11.136], [-6.783, 6.69, -10.591], [-0.685, 9.698, -10.52], [2.581, 3.576, -10.788], [-2.231, 7.164, -10.108], [-4.146, 4.558, -10.19], [-1.663, 2.766, -10.423], [1.676, 7.918, -10.43], [-0.02, 5.275, -10.274], [4.319, 5.731, -10.779], [-4.644, 7.487, -8.907], [6.939, 6.046, -8.958], [3.005, 6.579, -9.112], [-6.768, 7.42, -7.919], [-1.86, 7.918, -7.787], [4.774, 5.46, -8.085], [2.371, 4.423, -8.567], [-0.107, 9.543, -7.724], [0.066, 4.384, -7.912], [1.876, 8.224, -7.716], [-3.874, 4.061, -7.848], [-1.759, 2.782, -7.924], [3.857, 3.498, -7.03], [1.919, 6.861, -5.796], [-1.903, 6.714, -5.773], [-1.828, 1.48, -5.823], [1.855, 1.336, -5.804], [-3.866, 5.415, -5.863], [-0.044, -0.063, -5.73], [0.058, 5.434, -5.783], [3.913, 5.592, -5.69], [-3.846, 4.08, -3.846], [0.0, 9.519, -3.846], [0.0, 4.08, -3.846], [3.846, 4.08, -3.846], [-1.923, 8.159, -3.846], [1.923, 2.72, -3.846], [1.923, 8.159, -3.846], [-1.923, 2.72, -3.846], [-1.923, 6.8, -1.923], [1.923, 1.36, -1.923], [1.923, 6.8, -1.923], [-1.923, 1.36, -1.923], [-7.693, 5.44, -1.923], [3.846, 5.44, -1.923], [-3.846, 5.44, -1.923], [0.0, 5.44, -1.923], [0.0, 9.519, 0.0], [3.846, 4.08, 0.0], [-3.846, 4.08, 0.0], [0.0, 4.08, 0.0], [1.923, 2.72, 0.0], [-1.923, 2.72, 0.0], [-1.923, 8.159, 0.0], [1.923, 8.159, 0.0], [1.923, 1.36, 1.923], [-1.923, 1.36, 1.923], [-1.923, 6.8, 1.923], [1.923, 6.8, 1.923], [3.846, 5.44, 1.923], [0.0, 5.44, 1.923], [-7.693, 5.44, 1.923], [-3.846, 5.44, 1.923], [3.846, 4.08, 3.846], [0.0, 4.08, 3.846], [0.0, 9.519, 3.846], [-3.846, 4.08, 3.846], [-1.923, 2.72, 3.846], [1.923, 8.159, 3.846], [1.923, 2.72, 3.846], [-1.923, 8.159, 3.846], [-1.927, 1.346, 5.764], [1.94, 6.784, 5.753], [1.913, 1.398, 5.816], [-1.938, 6.764, 5.729], [0.019, 5.45, 5.758], [-3.872, 5.455, 5.746], [3.845, 5.4, 5.843], [-0.004, 0.011, 5.757], [-1.861, 2.799, 7.607], [-3.842, 4.04, 7.609], [-0.076, 9.46, 7.613], [1.908, 8.206, 7.612], [-1.979, 8.117, 7.648], [0.035, 4.147, 7.713], [1.876, 2.691, 7.836], [3.842, 4.043, 7.887], [-2.084, 6.747, 9.541], [-3.928, 5.287, 9.55], [0.018, 5.616, 9.56], [3.972, 5.775, 9.59], [1.941, 6.96, 9.564], [-1.744, 1.613, 9.586], [-0.22, 10.661, 9.589], [-5.923, 6.508, 9.601], [4.702, 3.631, 10.473], [-0.515, 9.55, 11.757], [-1.417, 2.692, 11.763], [-3.948, 4.578, 11.812], [2.017, 7.682, 11.812], [0.266, 5.218, 11.841], [1.353, 1.124, 11.918], [-2.216, 7.11, 11.913], [4.545, 5.621, 11.998], [2.99, 3.397, 12.062], [4.155, 7.873, 12.902], [0.714, 3.159, 12.917], [-1.833, 4.865, 12.92], [-6.06, 4.364, 12.931], [-0.084, 7.387, 12.945], [-0.914, 0.69, 13.004], [2.352, 5.554, 13.018], [-4.249, 6.681, 13.121], [-2.534, 9.102, 13.218], [-1.374, 2.801, 14.813], [2.055, 7.642, 14.829], [-3.911, 4.572, 14.832], [0.322, 5.223, 14.843], [1.206, 0.998, 14.848], [-0.445, 9.45, 14.855], [4.611, 5.838, 14.863], [2.895, 3.416, 14.88], [-2.159, 6.977, 14.882], [5.075, 3.697, 16.32], [-4.339, 6.711, 16.351], [-0.927, 0.689, 16.362], [0.761, 3.104, 16.366], [-6.044, 4.312, 16.365], [-3.495, 2.492, 16.371], [2.47, 5.531, 16.374], [-1.786, 4.889, 16.381], [-0.056, 7.328, 16.381], [-0.501, 9.452, 17.923], [1.214, 0.986, 17.922], [2.928, 3.394, 17.907], [2.066, 7.637, 17.935], [-3.922, 4.613, 17.932], [-2.213, 7.032, 17.921], [4.633, 5.807, 17.918], [-1.354, 2.787, 17.935], [0.351, 5.212, 17.934], [5.056, 3.7, 19.467], [-0.923, 0.678, 19.48], [0.79, 3.09, 19.473], [-0.081, 7.335, 19.469], [-6.059, 4.314, 19.475], [-4.347, 6.727, 19.478], [2.497, 5.505, 19.461], [-3.488, 2.494, 19.469], [-1.786, 4.918, 19.47], [-0.504, 9.448, 21.029], [1.212, 0.977, 21.036], [2.919, 3.392, 21.022], [2.072, 7.628, 20.994], [-3.906, 4.62, 21.023], [-2.211, 7.036, 21.028], [4.622, 5.814, 21.007], [-1.359, 2.805, 21.014], [0.356, 5.21, 20.999]]}, "structure_relaxed_in_r2scan": {"lattice_angstrom": [[7.693, 5.44, 0.0], [-7.693, 5.44, 0.0], [4.551, 0.475, 37.687]], "species": ["Rh", "Rh", "Rh", "Rh", "Rh", "Rh", "Rh", "Rh", "Rh", "Mg", "Mg", "Mg", "Mg", "Mg", "Mg", "Mg", "Mg", "Mg", "Rh", "Rh", "Rh", "Rh", "Rh", "Rh", "Rh", "Rh", "Rh", "Si", "Si", "Si", "Si", "Si", "Si", "Si", "Si", "Si", "Si", "Rh", "Rh", "Si", "Si", "Si", "Si", "Si", "Si", "Si", "Si", "Si", "Si", "Si", "Si", "Si", "Si", "Si", "Si", "Si", "Si", "Si", "Si", "Si", "Si", "Si", "Si", "Si", "Si", "Si", "Si", "Si", "Si", "Si", "Si", "Si", "Si", "Si", "Si", "Si", "Si", "Si", "Si", "Si", "Si", "Si", "Si", "Si", "Si", "Si", "Si", "Si", "Si", "Si", "Si", "Si", "Si", "Si", "Si", "Si", "Si", "Si", "Si", "Si", "Si", "Si", "Si", "Si", "Si", "Si", "Si", "Si", "Si", "Si", "Si", "Si", "Si", "Si", "Si", "Si", "Si", "Si", "Si", "Si", "Si", "Rh", "Si", "Si", "Si", "Si", "Si", "Si", "Si", "Si", "Si", "Rh", "Rh", "Rh", "Rh", "Rh", "Rh", "Rh", "Rh", "Rh", "Mg", "Mg", "Mg", "Mg", "Mg", "Mg", "Mg", "Mg", "Mg", "Rh", "Rh", "Rh", "Rh", "Rh", "Rh", "Rh", "Rh", "Rh", "Mg", "Mg", "Mg", "Mg", "Mg", "Mg", "Mg", "Mg", "Mg", "Rh", "Rh", "Rh", "Rh", "Rh", "Rh", "Rh", "Rh", "Rh", "Mg", "Mg", "Mg", "Mg", "Mg", "Mg", "Mg", "Mg", "Mg"], "cartesian_positions_angstrom": [[-2.066, 5.098, -15.063], [2.192, 5.66, -15.031], [-2.889, 9.23, -15.035], [0.523, 3.27, -15.027], [6.528, 6.273, -15.016], [1.393, 9.914, -15.038], [-4.567, 6.879, -15.044], [3.92, 8.114, -15.031], [-0.363, 7.479, -15.059], [-6.687, 6.589, -13.539], [1.77, 7.802, -13.532], [-4.161, 4.796, -13.474], [-1.634, 2.998, -13.562], [-0.741, 9.558, -13.518], [0.03, 5.415, -13.499], [4.352, 5.929, -13.61], [-2.453, 7.14, -13.419], [2.664, 3.535, -13.503], [3.984, 8.035, -11.814], [1.445, 9.886, -11.65], [-0.302, 7.527, -11.545], [0.372, 3.383, -11.743], [6.507, 6.268, -11.903], [-2.017, 5.061, -11.445], [-2.792, 9.128, -11.592], [2.126, 5.714, -11.755], [-4.378, 6.676, -11.29], [-6.707, 6.723, -10.778], [-0.69, 9.751, -10.561], [2.583, 3.516, -10.748], [-2.235, 7.262, -10.129], [-4.124, 4.424, -10.458], [-1.611, 2.807, -10.583], [1.882, 7.816, -10.56], [0.066, 5.38, -10.368], [4.337, 5.859, -10.863], [-4.265, 6.331, -8.908], [7.029, 6.326, -9.127], [1.907, 6.217, -8.907], [-6.372, 7.019, -8.026], [-1.844, 8.054, -7.822], [4.418, 6.119, -8.63], [2.155, 3.723, -8.474], [-0.083, 9.687, -7.833], [0.032, 4.649, -7.978], [1.867, 8.284, -7.777], [-3.812, 4.09, -7.851], [-1.766, 2.743, -7.888], [4.143, 4.154, -7.45], [1.905, 6.886, -5.827], [-1.924, 6.799, -5.803], [-1.887, 1.478, -5.791], [1.852, 1.238, -5.742], [-3.839, 5.409, -5.815], [-0.092, -0.065, -5.743], [0.012, 5.49, -5.768], [3.869, 5.565, -5.634], [-3.846, 4.08, -3.846], [0.0, 9.519, -3.846], [0.0, 4.08, -3.846], [3.846, 4.08, -3.846], [-1.923, 8.159, -3.846], [1.923, 2.72, -3.846], [1.923, 8.159, -3.846], [-1.923, 2.72, -3.846], [-1.923, 6.8, -1.923], [1.923, 1.36, -1.923], [1.923, 6.8, -1.923], [-1.923, 1.36, -1.923], [-7.693, 5.44, -1.923], [3.846, 5.44, -1.923], [-3.846, 5.44, -1.923], [0.0, 5.44, -1.923], [0.0, 9.519, 0.0], [3.846, 4.08, 0.0], [-3.846, 4.08, 0.0], [0.0, 4.08, 0.0], [1.923, 2.72, 0.0], [-1.923, 2.72, 0.0], [-1.923, 8.159, 0.0], [1.923, 8.159, 0.0], [1.923, 1.36, 1.923], [-1.923, 1.36, 1.923], [-1.923, 6.8, 1.923], [1.923, 6.8, 1.923], [3.846, 5.44, 1.923], [0.0, 5.44, 1.923], [-7.693, 5.44, 1.923], [-3.846, 5.44, 1.923], [3.846, 4.08, 3.846], [0.0, 4.08, 3.846], [0.0, 9.519, 3.846], [-3.846, 4.08, 3.846], [-1.923, 2.72, 3.846], [1.923, 8.159, 3.846], [1.923, 2.72, 3.846], [-1.923, 8.159, 3.846], [-1.927, 1.343, 5.763], [1.941, 6.788, 5.755], [1.914, 1.393, 5.81], [-1.934, 6.756, 5.719], [0.027, 5.449, 5.758], [-3.868, 5.454, 5.743], [3.843, 5.394, 5.853], [-0.002, 0.013, 5.747], [-1.859, 2.796, 7.602], [-3.834, 4.044, 7.605], [-0.076, 9.458, 7.596], [1.914, 8.215, 7.606], [-1.973, 8.111, 7.618], [0.042, 4.143, 7.709], [1.88, 2.68, 7.828], [3.844, 4.034, 7.887], [-2.058, 6.756, 9.533], [-3.91, 5.294, 9.549], [0.044, 5.61, 9.567], [3.995, 5.802, 9.592], [1.965, 6.981, 9.565], [-1.719, 1.646, 9.609], [-0.23, 10.651, 9.574], [-5.929, 6.492, 9.585], [4.67, 3.648, 10.394], [-0.496, 9.565, 11.746], [-1.412, 2.741, 11.765], [-3.919, 4.6, 11.805], [2.037, 7.721, 11.807], [0.283, 5.22, 11.852], [1.351, 1.131, 11.899], [-2.187, 7.149, 11.887], [4.58, 5.727, 11.962], [2.993, 3.424, 12.011], [4.154, 7.936, 12.964], [0.759, 3.171, 12.948], [-1.814, 4.907, 12.948], [-6.037, 4.382, 12.956], [-0.067, 7.418, 12.948], [-0.888, 0.723, 12.991], [2.4, 5.57, 13.031], [-4.242, 6.728, 13.097], [-2.553, 9.17, 13.165], [-1.36, 2.83, 14.817], [2.067, 7.674, 14.841], [-3.905, 4.614, 14.843], [0.334, 5.253, 14.848], [1.227, 1.022, 14.846], [-0.45, 9.481, 14.857], [4.628, 5.867, 14.869], [2.916, 3.442, 14.878], [-2.153, 7.025, 14.88], [5.082, 3.733, 16.352], [-4.328, 6.744, 16.363], [-0.908, 0.724, 16.373], [0.774, 3.128, 16.367], [-6.036, 4.342, 16.38], [-3.481, 2.525, 16.384], [2.482, 5.558, 16.387], [-1.777, 4.917, 16.392], [-0.039, 7.358, 16.398], [-0.49, 9.481, 17.945], [1.228, 1.015, 17.942], [2.933, 3.423, 17.928], [2.081, 7.665, 17.956], [-3.911, 4.646, 17.953], [-2.201, 7.056, 17.938], [4.645, 5.841, 17.941], [-1.341, 2.816, 17.955], [0.361, 5.232, 17.949], [5.063, 3.726, 19.505], [-0.908, 0.707, 19.524], [0.8, 3.113, 19.52], [-0.068, 7.356, 19.503], [-6.045, 4.345, 19.512], [-4.336, 6.762, 19.521], [2.506, 5.527, 19.504], [-3.475, 2.526, 19.509], [-1.772, 4.94, 19.512], [-0.488, 9.471, 21.077], [1.228, 1.001, 21.104], [2.931, 3.421, 21.088], [2.08, 7.654, 21.04], [-3.902, 4.649, 21.084], [-2.192, 7.061, 21.084], [4.637, 5.84, 21.065], [-1.345, 2.821, 21.085], [0.364, 5.237, 21.064]]}}, {"contact_face": "(210)", "contact_strains_percent": [1.6, -3.6], "area_angstrom2": 62.8, "formula": "Mg24Rh31Si73", "electron_barrier_eV": 0.61, "hole_barrier_eV": 0.51, "interface_energy_J_per_m2": -0.69, "k_mesh": [4, 4, 1], "largest_force_eV_per_angstrom": 0.048, "relaxation_settled": true, "thickest_mixed_layer_angstrom": 1.3, "contact_atoms": 55, "contact_atoms_over_3.6_angstrom_from_the_semiconductors": 27, "structure_from_the_learned_potential": {"lattice_angstrom": [[3.846, 5.44, 0.0], [-7.693, 5.44, 0.0], [-0.813, -1.697, 35.184]], "species": ["Rh", "Rh", "Rh", "Mg", "Mg", "Mg", "Rh", "Rh", "Rh", "Mg", "Mg", "Mg", "Rh", "Rh", "Si", "Si", "Si", "Rh", "Rh", "Rh", "Si", "Si", "Si", "Si", "Si", "Si", "Si", "Si", "Si", "Si", "Si", "Si", "Si", "Si", "Si", "Si", "Si", "Si", "Si", "Si", "Si", "Si", "Si", "Si", "Si", "Si", "Si", "Si", "Si", "Si", "Si", "Si", "Si", "Si", "Si", "Si", "Si", "Si", "Si", "Si", "Si", "Si", "Si", "Si", "Si", "Si", "Si", "Si", "Si", "Si", "Si", "Si", "Si", "Si", "Si", "Si", "Si", "Si", "Si", "Si", "Si", "Si", "Si", "Si", "Si", "Rh", "Si", "Si", "Rh", "Rh", "Si", "Rh", "Si", "Si", "Rh", "Mg", "Mg", "Mg", "Rh", "Rh", "Rh", "Mg", "Mg", "Mg", "Rh", "Rh", "Rh", "Mg", "Mg", "Mg", "Rh", "Rh", "Rh", "Mg", "Mg", "Mg", "Rh", "Rh", "Rh", "Mg", "Mg", "Mg", "Rh", "Rh", "Rh", "Mg", "Mg", "Mg"], "cartesian_positions_angstrom": [[-1.0, 6.211, -14.796], [-3.61, 8.06, -14.755], [1.55, 4.402, -14.731], [-4.995, 3.341, -14.154], [-7.549, 5.134, -14.074], [-2.424, 1.489, -14.087], [-2.566, 4.038, -13.384], [-5.126, 5.911, -13.237], [-0.039, 2.175, -13.15], [-2.599, 6.675, -12.834], [-0.05, 4.834, -12.719], [-5.283, 8.538, -12.637], [-2.532, 9.256, -11.762], [-0.135, 7.427, -11.599], [-1.644, 2.855, -11.604], [-4.11, 4.43, -11.663], [-6.773, 6.221, -11.505], [2.308, 5.698, -11.417], [-1.925, 5.222, -10.775], [-4.057, 7.254, -10.716], [-1.866, 7.516, -9.979], [-4.214, 9.57, -10.12], [0.293, 5.232, -9.95], [-2.36, 1.724, -9.679], [-3.875, 5.319, -9.4], [-5.891, 6.585, -9.362], [-7.704, 4.031, -7.767], [0.069, 4.135, -7.801], [-1.884, 8.191, -7.716], [-1.859, 2.78, -7.662], [-3.811, 4.057, -7.5], [-5.808, 8.117, -7.602], [-1.903, 6.808, -5.8], [-5.805, 6.773, -5.712], [-1.9, 1.359, -5.783], [-3.841, 5.498, -5.694], [-0.016, -0.033, -5.816], [0.016, 5.443, -5.816], [-3.846, 4.08, -3.846], [-3.846, 9.519, -3.846], [0.0, 4.08, -3.846], [-1.923, 8.159, -3.846], [1.923, 2.72, -3.846], [-1.923, 2.72, -3.846], [-1.923, 6.8, -1.923], [-5.77, 6.8, -1.923], [-1.923, 1.36, -1.923], [-3.846, 5.44, -1.923], [0.0, 0.0, -1.923], [0.0, 5.44, -1.923], [-3.846, 4.08, 0.0], [-3.846, 9.519, 0.0], [0.0, 4.08, 0.0], [-1.923, 8.159, 0.0], [1.923, 2.72, 0.0], [-1.923, 2.72, 0.0], [-1.923, 6.8, 1.923], [-5.77, 6.8, 1.923], [-1.923, 1.36, 1.923], [-3.846, 5.44, 1.923], [0.0, 0.0, 1.923], [0.0, 5.44, 1.923], [-3.846, 4.08, 3.846], [-3.846, 9.519, 3.846], [0.0, 4.08, 3.846], [-1.923, 8.159, 3.846], [1.923, 2.72, 3.846], [-1.923, 2.72, 3.846], [-1.899, 6.83, 5.801], [-5.782, 6.79, 5.759], [-1.95, 1.337, 5.764], [-3.831, 5.5, 5.691], [-0.018, -0.01, 5.792], [-0.016, 5.397, 5.826], [-3.81, 4.153, 7.566], [-1.891, 8.289, 7.672], [-1.989, 2.643, 7.751], [1.905, 2.609, 7.738], [-3.936, 9.55, 7.784], [-0.037, 3.97, 7.752], [2.533, 5.98, 9.013], [-3.645, 5.589, 9.404], [-5.738, 6.616, 9.644], [0.466, 5.121, 9.747], [-2.091, 7.369, 9.81], [-1.927, 4.256, 10.52], [-2.651, 2.141, 10.233], [-3.334, 10.169, 10.145], [-0.226, 1.708, 10.761], [-0.498, 6.529, 11.417], [-5.372, 7.786, 11.685], [2.202, 4.74, 11.56], [-2.852, 5.989, 11.853], [-0.044, 4.0, 11.864], [-3.024, 8.433, 11.714], [-4.292, 3.743, 12.531], [-6.875, 5.588, 12.784], [-1.76, 1.956, 12.862], [-1.766, 4.603, 13.403], [-4.42, 6.406, 13.417], [0.815, 2.706, 13.494], [-1.926, 7.154, 14.189], [0.662, 5.313, 14.223], [-4.462, 8.951, 14.211], [-2.018, 9.668, 14.784], [0.494, 7.878, 14.826], [3.094, 6.042, 14.879], [-0.926, 3.122, 15.609], [-3.471, 4.934, 15.582], [-6.024, 6.715, 15.643], [1.533, 3.824, 16.24], [-1.046, 5.661, 16.23], [-3.599, 7.465, 16.262], [1.385, 6.371, 16.941], [-1.173, 8.194, 16.938], [-3.723, 9.991, 16.941], [-0.024, 1.644, 17.652], [-2.584, 3.469, 17.651], [-5.143, 5.28, 17.655], [-0.139, 4.192, 18.321], [-2.706, 6.016, 18.33], [-5.281, 7.816, 18.34], [2.286, 4.895, 19.036], [-0.263, 6.728, 19.036], [-2.854, 8.556, 19.027], [-1.668, 1.981, 19.699], [-4.272, 3.841, 19.683], [-6.839, 5.635, 19.73]]}, "structure_relaxed_in_r2scan": {"lattice_angstrom": [[3.846, 5.44, 0.0], [-7.693, 5.44, 0.0], [-0.85, -1.689, 35.273]], "species": ["Rh", "Rh", "Rh", "Mg", "Mg", "Mg", "Rh", "Rh", "Rh", "Mg", "Mg", "Mg", "Rh", "Rh", "Si", "Si", "Si", "Rh", "Rh", "Rh", "Si", "Si", "Si", "Si", "Si", "Si", "Si", "Si", "Si", "Si", "Si", "Si", "Si", "Si", "Si", "Si", "Si", "Si", "Si", "Si", "Si", "Si", "Si", "Si", "Si", "Si", "Si", "Si", "Si", "Si", "Si", "Si", "Si", "Si", "Si", "Si", "Si", "Si", "Si", "Si", "Si", "Si", "Si", "Si", "Si", "Si", "Si", "Si", "Si", "Si", "Si", "Si", "Si", "Si", "Si", "Si", "Si", "Si", "Si", "Si", "Si", "Si", "Si", "Si", "Si", "Rh", "Si", "Si", "Rh", "Rh", "Si", "Rh", "Si", "Si", "Rh", "Mg", "Mg", "Mg", "Rh", "Rh", "Rh", "Mg", "Mg", "Mg", "Rh", "Rh", "Rh", "Mg", "Mg", "Mg", "Rh", "Rh", "Rh", "Mg", "Mg", "Mg", "Rh", "Rh", "Rh", "Mg", "Mg", "Mg", "Rh", "Rh", "Rh", "Mg", "Mg", "Mg"], "cartesian_positions_angstrom": [[-1.004, 6.204, -14.798], [-3.623, 8.04, -14.768], [1.549, 4.393, -14.741], [-5.002, 3.33, -14.143], [-7.544, 5.107, -14.053], [-2.431, 1.474, -14.067], [-2.561, 4.023, -13.348], [-5.123, 5.91, -13.248], [-0.028, 2.158, -13.152], [-2.586, 6.671, -12.814], [-0.049, 4.833, -12.696], [-5.281, 8.544, -12.643], [-2.524, 9.232, -11.729], [-0.135, 7.421, -11.57], [-1.598, 2.825, -11.593], [-4.129, 4.475, -11.672], [-6.709, 6.258, -11.487], [2.317, 5.675, -11.429], [-1.97, 5.165, -10.736], [-4.128, 7.194, -10.736], [-1.931, 7.477, -9.98], [-4.23, 9.526, -10.124], [0.306, 5.265, -9.958], [-2.32, 1.737, -9.663], [-3.871, 5.389, -9.314], [-5.967, 6.481, -9.274], [-7.72, 4.024, -7.765], [0.064, 4.158, -7.795], [-1.902, 8.176, -7.718], [-1.843, 2.78, -7.642], [-3.816, 4.031, -7.482], [-5.828, 8.121, -7.6], [-1.909, 6.807, -5.795], [-5.821, 6.776, -5.712], [-1.9, 1.358, -5.769], [-3.853, 5.499, -5.692], [-0.024, -0.04, -5.811], [0.012, 5.453, -5.808], [-3.846, 4.08, -3.846], [-3.846, 9.519, -3.846], [0.0, 4.08, -3.846], [-1.923, 8.159, -3.846], [1.923, 2.72, -3.846], [-1.923, 2.72, -3.846], [-1.923, 6.8, -1.923], [-5.77, 6.8, -1.923], [-1.923, 1.36, -1.923], [-3.846, 5.44, -1.923], [0.0, 0.0, -1.923], [0.0, 5.44, -1.923], [-3.846, 4.08, 0.0], [-3.846, 9.519, 0.0], [0.0, 4.08, 0.0], [-1.923, 8.159, 0.0], [1.923, 2.72, 0.0], [-1.923, 2.72, 0.0], [-1.923, 6.8, 1.923], [-5.77, 6.8, 1.923], [-1.923, 1.36, 1.923], [-3.846, 5.44, 1.923], [0.0, 0.0, 1.923], [0.0, 5.44, 1.923], [-3.846, 4.08, 3.846], [-3.846, 9.519, 3.846], [0.0, 4.08, 3.846], [-1.923, 8.159, 3.846], [1.923, 2.72, 3.846], [-1.923, 2.72, 3.846], [-1.877, 6.815, 5.805], [-5.753, 6.801, 5.772], [-1.879, 1.33, 5.675], [-3.813, 5.474, 5.723], [0.03, -0.03, 5.815], [0.037, 5.434, 5.8], [-3.766, 4.106, 7.613], [-1.856, 8.22, 7.721], [-1.851, 2.727, 7.508], [1.955, 2.641, 7.743], [-3.853, 9.528, 7.828], [0.06, 4.062, 7.742], [2.367, 6.344, 8.973], [-3.712, 5.58, 9.446], [-5.806, 6.645, 9.643], [0.474, 5.197, 9.832], [-2.109, 7.322, 9.902], [-1.992, 4.271, 10.582], [-2.745, 2.155, 10.499], [-3.54, 10.255, 10.124], [-0.311, 1.715, 10.865], [-0.558, 6.493, 11.62], [-5.456, 7.778, 11.709], [2.119, 4.759, 11.73], [-2.95, 5.982, 11.904], [-0.106, 3.982, 11.927], [-3.148, 8.455, 11.712], [-4.374, 3.722, 12.634], [-6.928, 5.557, 12.821], [-1.8, 1.93, 13.004], [-1.854, 4.581, 13.46], [-4.506, 6.392, 13.454], [0.754, 2.677, 13.544], [-2.007, 7.141, 14.229], [0.592, 5.282, 14.284], [-4.519, 8.929, 14.265], [-2.069, 9.662, 14.868], [0.408, 7.85, 14.926], [3.045, 6.0, 14.959], [-0.975, 3.103, 15.673], [-3.522, 4.924, 15.645], [-6.08, 6.714, 15.707], [1.485, 3.818, 16.314], [-1.096, 5.657, 16.299], [-3.641, 7.457, 16.318], [1.342, 6.351, 17.032], [-1.229, 8.186, 17.033], [-3.77, 9.976, 17.03], [-0.069, 1.634, 17.74], [-2.634, 3.452, 17.729], [-5.19, 5.276, 17.736], [-0.186, 4.18, 18.4], [-2.753, 6.004, 18.406], [-5.322, 7.809, 18.413], [2.239, 4.878, 19.148], [-0.31, 6.708, 19.13], [-2.902, 8.541, 19.12], [-1.716, 1.971, 19.802], [-4.312, 3.823, 19.784], [-6.886, 5.624, 19.82]]}}], "notes_on_the_results": {"notes": ["in 3 of its 4 cells the two crystals have mixed, so the interface isn't abrupt: the barrier there is that of the mixed layer found, and not of the contact's own crystal and face, and the interface energy includes the heat of that reaction, as far as this thin cell and short search let it go", "the search could add or remove atoms at the chemical potentials given, as if from a reservoir, and the interface energy includes what that gained; had the two crystals been their only source, with pure elements left over, the same cells would give −0.32 J/m², or less if those elements reacted in turn"]}, "run_times": ["structure search with the learned potential PET-MAD, 5 runs (99 to 187 atoms): 275 to 965 s each on 16 vCPUs (AMD EPYC, Intel Xeon).", "r²SCAN relaxation in our DFT code, 4 runs (99 to 185 atoms): 126 to 355 s each on 16 vCPUs (AMD EPYC).", "r²SCAN single point in our DFT code (99 atoms): 282 s on 16 vCPUs (AMD EPYC).", "r²SCAN single point in our DFT code, 3 runs (128 to 185 atoms): 139 to 523 s each on 16 vCPUs (AMD EPYC, Intel Xeon)."]}